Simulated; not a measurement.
{"formula": "SrLa2Pt", "space_group": "R3m", "property": "relaxed structure and formation energy", "method": {"name": "r²SCAN", "program": "our DFT code", "known_error": "On alloys and other crystals with few anions or none in our tests, it missed measured formation enthalpies by 0.05 eV per atom and volumes by 1.5% on average. Its competing phases and elements may have used any of our builds. Put on one zero, their energies agreed within 0.13 meV per atom in nine of ten, but about one magnetic run in fifty ended in another state."}, "notes": ["A learned potential took the relaxation's first steps, and DFT finished it. No distortion of lower symmetry was looked for, except any that an order of spins or orbitals brings, so the crystal may be unstable against one.", "The values with spin–orbit coupling rest on a further run, with no atom moved and the spins started along c. All the others leave it out. In our tests on six compounds, our DFT code and VASP differed by 0.01 eV per atom on average in the coupling's effect on the formation energy.", "The hull is built from a list of measured and predicted phases of these elements, in the same method. Most of those were relaxed by a learned potential and then loosely by DFT, which in a few left the potential's cell as it was.", "In our tests the cohesive energies of 22 transition metals missed by 0.4 eV per atom on average, and a compound carries its elements' errors in proportion.", "The states at the Fermi level are averaged over about 0.1 eV.", "A label such as La1 counts that element's sites, in the structure's order.", "The formation energy is relative to fcc Sr (ferromagnetic in r²SCAN, unlike the real metal; the moments lower that metal by about 8 meV per Sr atom), double hcp La and fcc Pt.", "Our list of phases has no other structure of this formula, so none was compared.", "r²SCAN can give a metal moments that are too large, or that the real one lacks, and can choose the wrong order."], "caution": "Some of these results are doubtful; see the notes after them.", "values": {"formation_energy_eV_per_atom": -0.626, "energy_above_hull_meV_per_atom": 64, "cohesive_energy_eV_per_atom": 4.46, "band_gap_eV": 0.0, "states_at_fermi_level_per_eV_per_atom": 0.95, "unenhanced_sommerfeld_coefficient_mJ_per_K2_per_mol_of_atoms": 2.23, "density_g_per_cm3": 5.73, "volume_Å3_per_atom": 40.62, "magnetic_order": "ferromagnetic", "kind_of_order_is_decided_in_this_method": false, "net_moment_μB_per_formula_unit": 0.32, "formation_energy_with_spin_orbit_eV_per_atom": -0.613, "band_gap_with_spin_orbit_eV": 0.0, "states_at_fermi_level_with_spin_orbit_per_eV_per_atom": 1.02, "dimensions_of_bonding": 3, "is_polar": true, "nearest_neighbours_Å": {"La–Pt": 2.93, "Sr–La": 4.25}, "neighbours": {"Sr": "6 La (3 at 4.25 and 3 at 4.33 Å) and 6 Sr at 4.31 Å [anticuboctahedron]", "La1": "3 Pt at 2.93 Å, 3 La at 3.99 Å and 3 Sr at 4.25 Å", "La2": "3 Pt at 2.94 Å, 9 La (3 at 3.99 and 6 at 4.31 Å) and 3 Sr at 4.33 Å", "Pt": "6 La (3 at 2.93 and 3 at 2.94 Å) [octahedron, angles 86 to 95°]"}, "lowest_mixture_of_other_formulas": [{"formula": "La7Pt3", "space_group": "P6_3mc", "share_of_atoms": 0.714, "formation_energy_eV_per_atom": -0.844, "structure_is_from": "the Materials Project"}, {"formula": "Sr6Pt", "space_group": "Pnma", "share_of_atoms": 0.25, "formation_energy_eV_per_atom": -0.349, "structure_is_from": "Alexandria"}, {"formula": "Sr", "share_of_atoms": 0.036}], "energy_above_that_mixture_meV_per_atom": 64}, "structure": {"cell": {"a": 4.308, "c": 30.326}, "sites": [["Sr", "3a", 0, 0, 0], ["La", "3a", 0, 0, 0.2197], ["La", "3a", 0, 0, 0.4502], ["Pt", "3a", 0, 0, 0.8354]], "relaxed_in": "r²SCAN", "before_relaxation": {"source": "a calculated one from the Alexandria database", "space_group": "R3m", "cell": {"a": 4.295, "c": 29.938}, "sites": [["Sr", "3a", 0, 0, 0], ["La", "3a", 0, 0, 0.2208], ["La", "3a", 0, 0, 0.4495], ["Pt", "3a", 0, 0, 0.8353]]}}, "notes_on_the_results": {"notes": ["A rougher run with slight opposed spins ended close enough in energy to parallel spins that those may not be the lowest, so the kind of order isn't decided."]}, "run_times": {"relaxation_and_ground_state": ["The learned potential PET-MAD, first guess at the structure, which DFT may not use (4 atoms): 12 s on 4 vCPUs (Intel Xeon).", "Our DFT code, r²SCAN single point, 8 runs: from 14 s (4 atoms, 242 k-points, light settings) to 92 s (8 atoms, 121 k-points, spin-polarised, light settings) on 4 vCPUs (Intel Xeon), summing to 7.7 min.", "Our DFT code, r²SCAN single point (8 atoms, 128 k-points, spin-polarised, light settings): 20 s on 16 vCPUs (AMD EPYC).", "Our DFT code, r²SCAN relaxation, 4 runs (4 atoms): from 19 s (1,728 k-points, 4 steps) to 77 s (1,728 k-points, spin-polarised, 4 steps) on 16 vCPUs (AMD EPYC), summing to 2.6 min.", "Our DFT code, r²SCAN relaxation (4 atoms, 338 k-points, 5 steps): 39 s on 4 vCPUs (Intel Xeon).", "Our DFT code, r²SCAN single point with band energies (4 atoms, 1,728 k-points, bands at 156 k-points, spin-polarised): 67 s on 16 vCPUs (AMD EPYC).", "Our DFT code, r²SCAN single point with density of states (4 atoms, 968 k-points, spin-polarised): 38 s on 16 vCPUs (AMD EPYC).", "Our DFT code, r²SCAN+SOC single point with density of states (4 atoms, 968 k-points): 6.3 min on 16 vCPUs (Intel Xeon).", "Together these used 3.5 vCPU-hours."]}}